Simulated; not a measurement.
{"formula": "VNi6Si", "space_group": "P4/mmm", "property": "magnetic ground state among collinear orders", "method": {"name": "r²SCAN", "program": "dft", "known_error": "On metals of V to Ni other than oxides and halides in our tests, it told rightly whether a magnet has a net moment or is an antiferromagnet in 82 of 96, made strong magnets' net moments 14% too large on average, and gave moments to 13 of 22 that have no magnetic order. Its competing phases and elements may have used any of our builds. Put on one zero, their energies agreed within 0.13 meV per atom in nine of ten, but about one magnetic run in fifty ended in another state."}, "notes": ["The moments are spins alone, and a site's is that within a sphere whose radius is about 0.4 of its atom's shortest bond.", "A label such as Ni1 counts that element's sites, in the structure's order.", "The polarisation is averaged over about 0.1 eV.", "Moments that are too large can reverse the polarisation's sign, as they do in iron.", "In our tests r²SCAN made most magnetic metals' net moments too large, a few by over half. A weak moment can be several times too large, and even a large one may not be real."], "caution": "Some of these results are doubtful; see the notes after them.", "structure": {"cell": {"a": 3.495, "c": 6.969}, "sites": [["V", "1a", 0, 0, 0], ["Ni", "1c", 0.5, 0.5, 0], ["Ni", "1d", 0.5, 0.5, 0.5], ["Ni", "4i", 0, 0.5, 0.2518], ["Si", "1b", 0, 0, 0.5]], "relaxed_in": "r²SCAN", "starting_structure": "a calculated one, made by putting other elements into a structure from the Materials Project or the Crystallography Open Database and relaxing it with the learned potential PET-OMat"}, "values": {"magnetic_order": "ferromagnetic", "kind_of_order_is_decided_in_this_method": false, "net_moment_μB_per_formula_unit": 0.42, "magnetisation_T": 0.057, "site_moments_μB": {"V": 0.37, "Ni1": -0.06, "Ni2": 0.05}, "spin_polarisation_at_fermi_level_percent": 44, "list_of_orders": [{"order": "parallel spins", "energy_meV_per_magnetic_atom": 0}, {"order": "spins opposed in all of the V–V pairs at 3.50 Å and all at 6.97 Å", "energy_meV_per_magnetic_atom": 1.4}, {"order": "spins opposed in all of the V–V pairs at 3.50 Å and none at 6.97 Å", "energy_meV_per_magnetic_atom": 1.9}, {"order": "spins opposed in none of the V–V pairs at 3.50 Å and all at 6.97 Å", "energy_meV_per_magnetic_atom": 3.9}]}, "ground_state": {"method": "r²SCAN", "program": "dft", "energy_above_hull_meV_per_atom": 18}, "notes_on_the_results": {"notes": ["By their coarse meshes of k-points, the list's energies can be several meV off.", "The magnetic order is undecided, since the lowest states are too close to rank with confidence. One of them has opposed spins and no net moment, and the values are for another. DFT often gives a metal weak moments that the real one lacks, so this one's may not be real.", "This is the lowest state found from seven collinear starts. The list's distances and energies, per V, are from rougher runs with fewer k-points, on the structure relaxed from parallel spins. With the full k-points, and relaxed only where that promised a gain, the best other state lies 2.0 meV per V higher. The list leaves out the state without moments, which lies at +7.9."]}}